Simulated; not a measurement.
{"formula": "Ba6PuO8", "space_group": "Fm-3m", "property": "band gap", "method": {"name": "HSE06, without phonons or spin–orbit coupling", "program": "dft", "known_error": "We have no test on such magnets, and in our tests on four magnetic dioxides of actinides HSE06 missed the measured gap by 0.3 eV on average."}, "notes": ["Whether the gap is direct is judged in the zone of the magnetic cell, which is twice as large as the crystal's primitive cell and folds its bands.", "Spin–orbit coupling, which is left out, splits a partly filled f shell, and may change this gap markedly.", "The remaining notes are on the crystal's structure and ground state.", "A partly filled 5f shell has several states in r²SCAN, and a calculation can end in one that is up to 0.1 eV per atom above the lowest, with another gap and another ranking of the magnetic orders.", "r²SCAN puts the filled 5f levels of plutonium too high and the empty ones too low, so the real gap may be much wider than r²SCAN's, as it was by 1.5 to 2 eV in our tests of three dioxides.", "r²SCAN can choose the wrong magnetic order, or give one to a crystal that really has none."], "caution": "The crystal's structure or ground state is in some doubt; see the notes after the results.", "structure": {"cell": {"a": 10.89}, "sites": [["Ba", "24d", 0, 0.25, 0.25], ["Pu", "4a", 0, 0, 0], ["O", "8c", 0.25, 0.25, 0.25], ["O", "24e", 0.2071, 0, 0]], "relaxed_in": "r²SCAN", "starting_structure": "a calculated one from the Alexandria database"}, "values": {"band_gap_eV": 3.22, "gap_type": "direct", "least_direct_gap_eV": 3.22, "band_gap_with_spin_orbit_eV": null}, "ground_state": {"method": "r²SCAN", "program": "dft", "energy_above_hull_meV_per_atom": 27, "band_gap_eV": 0.91, "band_gap_with_spin_orbit_eV": 0.96, "magnetic_order": "antiferromagnetic"}, "notes_on_the_results": {"notes": ["HSE06 with spin–orbit coupling isn't set up here for magnets. The change that the coupling makes in r²SCAN would leave a gap of 3.26 eV, but what it does to this partly filled shell there needn't hold in HSE06.", "The remaining notes are on the crystal's structure and ground state.", "The ground state's moments on plutonium are the spins alone, without the orbital moments that spin–orbit coupling brings. The real moments on plutonium, and their order, may be quite different, or they may vanish."]}, "run_times": {"this_property": ["HSE06 single point with band energies, 2 runs (30 atoms, 16 k-points, bands at 2 k-points, spin-polarised): 5.1 to 6.2 min each on 32 vCPUs (Intel Xeon).", "PBEsol+U single point, 2 runs (30 atoms, 4 k-points, spin-polarised): 18 to 20 s each on 4 vCPUs (Intel Xeon).", "PBEsol+U search for the lowest filling of the orbitals (30 atoms, 4 k-points, spin-polarised, light settings): 74 s on 4 vCPUs (Intel Xeon).", "Together these used 6.1 vCPU-hours."]}}